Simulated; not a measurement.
{"property": "core-level binding energies and their shifts (XPS)", "molecule": "GeCl2", "molecule_name": "germanium dichloride", "structure_from": "One conformer of a single free molecule, which r²SCAN+rVV10 in our DFT code relaxed from the learned potential OrbMol's. Some such vapours are largely dimers, and some of these compounds may never have been made.", "definition": "A binding energy is the energy that takes one electron out of that atom's core shell, with the other electrons relaxed and the nuclei held, as in the main line of an X-ray photoelectron spectrum (XPS). It counts from the vacuum level. A shift is this line less the other, so that a positive one is a higher binding energy. Its initial-state part is the change in the depth of the shell's Kohn–Sham level without a hole, and its final-state part is the rest, which is negative where the hole is better screened. Satellites, multiplets and vibrations are left out.", "method": "Plane-wave PAW DFT in VASP 6.6.1, in r²SCAN, HSE06, RPBE and PBEsol, all on that one structure, with a cutoff of 450 eV, real-space projectors, Gaussian smearing of 0.05 eV and a cube 14 Å wide, with the Coulomb kernel cut off. The PAW files are Ge_d and Cl_GW. Each energy is the difference of two self-consistent total energies, with and without the hole (ΔSCF). The hole is spherical and has no spin, and the rest of the core is frozen. The runs have no spin. The electron leaves the molecule. With a hole the bands' fillings are held, with few or no empty bands, so VASP's warnings of too few bands and of their order are expected. The energy is minimised until a step gains under 3 meV, or for at most 40 steps (twice, if those still gain over 30), in PBEsol from the ground state's orbitals, and then in each other functional from the last one's. That aims at the state which grows out of the ground state, though where the hole pulls an empty level down, electrons can drift into it. Ge's 3d shell is in the valence, so a hole in its 3p shell stands in for one in 3d. Charges are Bader's, from critic2, and count the hole's own. They're only a rough guide to a shift, since a hole makes its atom's basin swell, and the border between two atoms of one element moves easily.", "scale": "The calculation gives only differences, so each functional is made to match one measured line of each element, which no shift depends on: Ge 3d5/2 at 36.85 eV in GeH4 gas (our estimate from the unresolved doublet's 36.9 eV in Perry and Jolly, 1973, on a later calibration); Cl 2p3/2 at 207.39 eV in HCl gas (as given by Beach, 1985).", "known_errors": "Our lab check was on free molecules. r²SCAN missed 90 measured shifts between two gases or two atoms of one by 0.14 eV on average, or 7% of their mean size (HSE06 by 0.16 eV, RPBE by 0.21 eV and PBEsol by 0.17 eV), and by 0.8 at most, and had the right sign in 86 of the 86 of 0.2 eV or more. That met our own marks. On the molecules by which we chose the PAW files, r²SCAN's shifts differed on average from those of all-electron PySCF, whose whole core relaxes, by 0.04 eV for Ge (1%; 5 molecules; 0.10 eV in the final-state part alone) and 0.09 eV for Cl (3%; 7 molecules; 0.03 eV in the final-state part alone). A line also depends on its structure: bonds 0.02 Å shorter moved one molecule's Hf 4f by 0.22 eV.", "second_code": "PySCF repeated the shifts on the same structures, also with a spherical hole that has no spin, but always in the line's own shell, and with the whole core relaxed. Its r²SCAN has all electrons, scalar relativity (X2C), and Dyall's triple-zeta basis, with its core functions on the hole's atom. That missed 84 of our check's measured shifts by 0.14 eV on average, or 7%, where VASP's r²SCAN missed them by 0.13.", "lines": [{"line": "Ge 3d5/2", "atom": "Ge1", "which_is": "Ge bonded to 2 Cl", "atoms_like_it_with_itself": 1, "bond_lengths_ang": {"Cl": [2.18, 2.18]}, "binding_energy_eV": {"r²SCAN": 38.49, "HSE06": 38.67, "RPBE": 38.37, "PBEsol": 38.44}, "shifts": [{"from": "free GeH4's Ge bonded to 4 H", "eV": {"r²SCAN": 1.64, "HSE06": 1.82, "RPBE": 1.51, "PBEsol": 1.59}, "initial-state_part_in_r²SCAN_eV": 1.79, "final-state_part_in_r²SCAN_eV": -0.15}], "that_shift_in_PySCF": {"eV": {"r²SCAN": 1.61}}, "in_r²SCAN": {"bader_charge_without_and_with_the_hole_e": [1.09, 1.45]}}, {"line": "Cl 2p3/2", "atom": "Cl2", "which_is": "Cl bonded to Ge", "atoms_like_it_with_itself": 2, "bond_lengths_ang": {"Ge": [2.18]}, "binding_energy_eV": {"r²SCAN": 205.65, "HSE06": 205.61, "RPBE": 205.57, "PBEsol": 205.68}, "shifts": [{"from": "free HCl's Cl bonded to H", "eV": {"r²SCAN": -1.74, "HSE06": -1.78, "RPBE": -1.82, "PBEsol": -1.71}, "initial-state_part_in_r²SCAN_eV": -0.26, "final-state_part_in_r²SCAN_eV": -1.48}], "that_shift_in_PySCF": {"eV": {"r²SCAN": -1.71}}, "in_r²SCAN": {"bader_charge_without_and_with_the_hole_e": [-0.55, 0.13]}}], "agreement_of_the_functionals": {"shifts_whose_sign_they_agree_on": 2, "shifts_whose_sign_they_disagree_on": 0, "their_mean_span": "0.21 eV, or 13% of the shifts' mean size"}, "structure": {"about": "In Å. The atoms with lines are numbered.", "atoms": ["Ge1 0.00 0.00 0.00", "Cl2 1.31 -1.29 1.17", "Cl 1.24 0.30 -1.77"]}, "run_times": ["a molecule's ground state and core hole in PySCF, in r²SCAN, 2 runs (3 atoms): 32 to 34 s each on 16 vCPUs (AMD EPYC, Intel Xeon)."]}